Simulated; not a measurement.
{"formula": "GeV4Se8", "space_group": "I-4m2", "property": "orbital make-up of the electronic states", "method": {"name": "r²SCAN, with Löwdin's projections of the states", "program": "our DFT code", "known_error": "In our tests on 61 crystals, our DFT code and VASP agreed within 0.05 eV on a centre and 1 point on a share nine times in ten, but another choice of orbitals often changes a share by 10 to 60% of itself, and typically moves a centre by 0.1 eV, or by 0.3 for an early metal's d and 0.7 for a metal's p."}, "notes": ["Our DFT code projects the states on free atoms' orbitals, made orthogonal by Löwdin's method, and our own script averages over energy, so counts and shares are approximate.", "A shell's centre is the mean energy of the middle 80% of its filled states, over all its element's atoms, and its marks are the means around their 10% and 90% points. Its count includes its share of the bonds, so a formally empty shell has one too.", "Energies are from the Fermi level, and states are counted down to −17 eV. A shell may have gaps between its marks, so its centre is a mean and needn't be a level. Weight in a distant band can pull a mark far out, and the centre too.", "Densities of states are of both spins, and are converged to about 5%, except beside narrow peaks and in dips. Those at the Fermi level are averaged over about 0.1 eV, so beside a steep edge they take in its tail.", "The rest of the states lies in shells that aren't named, such as most elements' outer s, or in no orbital, as between the atoms. Most metals' empty p shells aren't projected on, so their neighbours' counts and shares take in part of that weight.", "These states are calculated without spin–orbit coupling, which would split Se 4p.", "The remaining notes are on the crystal's structure and ground state.", "Without a U, r²SCAN can turn an insulating sulfide or selenide with moments into a metal, as r²SCAN did GaV₄S₈ in our tests, though most such metals had no gap in HSE06 either.", "r²SCAN can give a metal moments that are too large, or that the real one lacks, and can choose the wrong order."], "structure": {"cell": {"a": 7.421, "c": 10.172}, "sites": [["Ge", "2a", 0, 0, 0], ["V", "8i", 0.2261, 0, 0.3982], ["Se", "8i", 0.244, 0, 0.6343], ["Se", "8i", 0.2742, 0, 0.1343]], "relaxed_in": "r²SCAN", "starting_structure": "a calculated one from the Materials Project"}, "values": {"filled_shells": {"Ge 4s": {"electrons_per_atom": 1.4, "centre_eV": -9.7, "lower_mark_eV": -14.7, "upper_mark_eV": -4.5}, "Ge 4p": {"electrons_per_atom": 2.1, "centre_eV": null, "lower_mark_eV": null, "upper_mark_eV": -2.2}, "V 3d": {"electrons_per_atom": 3.7, "centre_eV": -1.92, "lower_mark_eV": -4.8, "upper_mark_eV": -0.3}, "Se 4p": {"electrons_per_atom": 4.5, "centre_eV": -3.29, "lower_mark_eV": -5.3, "upper_mark_eV": -1.6}}, "states_at_the_fermi_level_per_eV_per_atom": 0.39, "mean_states_per_eV_per_atom_in_ranges_from_the_fermi_level": {"−1.5 to 0 eV": 0.49, "−0.3 to 0 eV": 0.49, "0 to 0.3 eV": 0.2, "0 to 1.5 eV": 0.42}, "shares_at_the_fermi_level_percent": {"V 3d": 79, "Se 4p": 14, "Ge 4s": 2, "Ge 4p": 2, "the rest": 3}, "states_at_the_fermi_level_per_eV_per_atom_of_its_element": {"Ge 4s": 0.11, "Ge 4p": 0.08, "V 3d": 1.01, "Se 4p": 0.093}}, "ground_state": {"method": "r²SCAN", "program": "our DFT code", "energy_above_hull_meV_per_atom": 0, "magnetic_order": "ferromagnetic"}, "notes_on_the_results": {"notes": ["Part of Ge 4p lies far down, among the s bands, which pull its lower mark down to −13.7 eV, and can pull its centre too, which comes out at −5.95 eV, so neither is given as a value.", "Within 1.5 eV of the Fermi level the density of states, per eV and atom and averaged over about 0.1 eV, is highest (0.86) at −0.90 eV. It stays above half of that from −1.13 to −0.48 eV. Within 1.5 eV of the Fermi level it is lowest (0.089) at −0.30 eV.", "The remaining notes are on the crystal's structure and ground state.", "The crystal's relaxation began in space group F-43m with 13 atoms in the primitive cell, and didn't keep that symmetry."]}, "run_times": {"this_property": ["Our DFT code, r²SCAN single point with density of states (13 atoms, 7×7×7 k-mesh, 13×13×13 k-mesh for the density of states, spin-polarised): 3.1 min on 16 vCPUs (AMD EPYC)."]}}